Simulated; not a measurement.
{"formula": "CdSiAsP", "space_group": "I2_12_12_1", "property": "Seebeck coefficient against doping and temperature", "of": {"carriers": "holes"}, "method": {"name": "Boltzmann equation at a constant relaxation time, on r²SCAN's bands with spin–orbit coupling", "program": "The DFT code and BoltzTraP2 26.3.1"}, "notes": ["BoltzTraP2 interpolated the bands from 296 k-points that symmetry leaves distinct, and misses further points near the edges by about 1 meV.", "Each mass is that of one parabolic band with as many holes and the same conductivity or Seebeck coefficient.", "The values without an axis are for grains of all orientations side by side.", "While one sign of carrier conducts, the coefficient depends on how the relaxation time changes with energy, and not on its length. The second set of values has scattering in proportion to the density of states, which in doped crystals missed measurements by more, nearly always falling short, and sometimes had the wrong sign.", "Doping only moves the Fermi level in the static crystal's bands, which is crude at 10²¹ per cm³. Phonon drag and polarons are left out, and whether the crystal can be so doped or so heated isn't calculated.", "The remaining notes are on the crystal's structure and ground state.", "The gap in r²SCAN is typically 20 to 30% too narrow, by our tests."], "caution": "Some of these results are doubtful; see the notes after them.", "structure": {"cell": {"a": 5.766, "b": 5.846, "c": 10.705}, "sites": [["Cd", "4c", 0, 0.25, 0.1173], ["Si", "4c", 0, 0.25, 0.6208], ["As", "4a", 0.2884, 0, 0.25], ["P", "4b", 0.25, 0.5485, 0]], "relaxed_in": "r²SCAN", "starting_structure": "a calculated one, made by putting other elements into a structure from the Materials Project or the Crystallography Open Database and relaxing it with the learned potential PET-OMat"}, "values": {"net_doping_per_cm3": [1e+18, 1e+19, 1e+20, 1e+21], "seebeck_coefficient_microvolt_per_K": {"300 K": [397, 224, 133, 73], "600 K": [603, 411, 248, 121], "900 K": [705, 508, 319, 155]}, "seebeck_coefficient_with_scattering_by_density_of_states_microvolt_per_K": {"300 K": [290, 112, 19, 11], "600 K": [432, 240, 82, 19], "900 K": [535, 339, 157, 43]}, "seebeck_coefficient_by_axis_microvolt_per_K": {"a": {"300 K": [422, 247, 137, 71], "600 K": [615, 421, 251, 122], "900 K": [711, 514, 324, 159]}, "b": {"300 K": [423, 247, 142, 77], "600 K": [623, 429, 260, 122], "900 K": [714, 516, 326, 154]}, "c": {"300 K": [368, 196, 122, 70], "600 K": [577, 386, 234, 118], "900 K": [691, 494, 309, 151]}}, "conductivity_over_relaxation_time_1e18_per_ohm_m_s": {"300 K": [0.071, 0.66, 5.2, 38], "600 K": [0.049, 0.48, 4.4, 33], "900 K": [0.036, 0.36, 3.4, 28]}, "conductivity_over_relaxation_time_by_axis_1e18_per_ohm_m_s": {"a": {"300 K": [0.059, 0.57, 5.3, 37], "600 K": [0.047, 0.47, 4.4, 33], "900 K": [0.036, 0.36, 3.5, 28]}, "b": {"300 K": [0.053, 0.52, 4.8, 39], "600 K": [0.044, 0.44, 4.2, 34], "900 K": [0.035, 0.35, 3.4, 28]}, "c": {"300 K": [0.1, 0.88, 5.4, 37], "600 K": [0.055, 0.54, 4.5, 32], "900 K": [0.037, 0.37, 3.5, 27]}}, "undoped_seebeck_coefficient_microvolt_per_K": {"900 K": -283}, "undoped_seebeck_coefficient_with_scattering_by_density_of_states_microvolt_per_K": {"900 K": -532}, "undoped_seebeck_coefficient_by_axis_microvolt_per_K": {"a": {"900 K": -287}, "b": {"900 K": -332}, "c": {"900 K": -222}}, "undoped_conductivity_over_relaxation_time_1e18_per_ohm_m_s": {"900 K": 0.00066}, "undoped_conductivity_over_relaxation_time_by_axis_1e18_per_ohm_m_s": {"a": {"900 K": 0.00067}, "b": {"900 K": 0.00069}, "c": {"900 K": 0.00062}}, "undoped_carriers_of_each_sign_per_cm3": {"900 K": 6300000000000000.0}, "fermi_level_below_the_valence_band_top_eV": {"300 K": [-0.05, 0.02, 0.12, 0.26], "600 K": [-0.19, -0.07, 0.06, 0.24], "900 K": [-0.38, -0.2, -0.02, 0.2]}, "conductivity_mass_in_electron_masses": {"300 K": [0.4, 0.43, 0.55, 0.75], "600 K": [0.58, 0.59, 0.65, 0.85], "900 K": [0.78, 0.78, 0.82, 1.0]}, "seebeck_mass_in_electron_masses": {"300 K": [0.47, 0.55, 1.1, 2.5], "600 K": [1.2, 1.2, 1.5, 2.3], "900 K": [1.7, 1.7, 1.8, 2.1]}, "highest_power_factor_over_relaxation_time_1e10_W_per_m_K2_s": {"300 K": 20, "600 K": 49, "900 K": 67}, "doping_at_that_power_factor_per_cm3": {"300 K": 8e+20, "600 K": 8e+20, "900 K": 9e+20}, "seebeck_coefficient_at_that_power_factor_microvolt_per_K": {"300 K": 81, "600 K": 134, "900 K": 163}, "with_a_coefficient_of_at_least_100_microvolt_per_K": {"highest_power_factor_over_relaxation_time_1e10_W_per_m_K2_s": {"300 K": 18}, "doping_at_that_power_factor_per_cm3": {"300 K": 4e+20}, "seebeck_coefficient_at_that_power_factor_microvolt_per_K": {"300 K": 100}}, "gap_of_these_bands_eV": 1.47}, "ground_state": {"method": "r²SCAN", "program": "dft", "energy_above_hull_meV_per_atom": 6, "magnetic_order": "none"}, "notes_on_the_results": {"notes": ["The bands have a gap of 1.47 eV, against a gap of 1.49 eV without spin–orbit coupling.", "Within 0.3 eV of their top, the valence bands have maxima at Γ (one valley), at a point near k = (0, 0.63, 0.01) (2 valleys, 0.19 eV lower) and at Γ (one valley, 0.20 eV lower). Here k is in the reciprocal axes of the conventional cell. Valleys with a barrier of under 15 meV between them count as one.", "The undoped values hang on the gap, and the coefficient above all on the assumption that electrons and holes have the same relaxation time. At 900 K they hold only for a perfect crystal, since a real one's defects can outnumber so few carriers. At 300 and 600 K the gap is too wide for the sums to give them.", "The highest power factor is sought among the dopings of 10¹⁷ to 10²¹ per cm³ that give the coefficient the carriers' own sign, and leave the Fermi level within 0.5 eV of the gap. At 300 K its coefficient is under 100 μV/K in size, so the carriers' own conduction of heat would leave a poor thermoelectric."], "on_the_method": {"known_error": "In our only tests with gaps over 1 eV in r²SCAN, on three oxides and TiCoSb, whose gaps reach 2.2 eV, it fell short of all 14 measured coefficients, typically by a third."}}, "run_times": {"this_property": ["r²SCAN+SOC single point with band energies, 3 runs (8 atoms, 72 k-points): from 17 s (bands at 48 k-points) to 40 s (bands at 148 k-points) on 16 vCPUs (AMD EPYC), summing to 92 s.", "BoltzTraP2, band interpolation and Boltzmann transport (8 atoms, 14 bands, 296 irreducible k-points): 9 s on 4 vCPUs (Intel Xeon).", "BoltzTraP2, band interpolation and search for valleys (8 atoms, 14 bands, 296 irreducible k-points): 6 s on 4 vCPUs (Intel Xeon).", "Together these used 26 vCPU-minutes."]}}